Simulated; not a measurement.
{"formula": "Sr2CoTiO6", "space_group": "Fm-3m", "property": "relaxed structure and formation energy", "method": {"name": "r²SCAN+U (U = 2.3 eV on Co and 1.4 eV on Ti)", "program": "dft", "known_error": "On oxides and halides with a U in our tests, it missed measured formation enthalpies by 0.03 eV per atom and volumes by 1% on average. Its competing phases and elements may have used any of our builds. Put on one zero, their energies agreed within 0.13 meV per atom in nine of ten, but about one magnetic run in fifty ended in another state."}, "notes": ["A learned potential took the relaxation's first steps, and DFT finished it. No distortion of lower symmetry was looked for, except any that an order of spins or orbitals brings, so the crystal may be unstable against one.", "The hull is built from a list of measured and predicted phases of these elements, in the same method. Most of those were relaxed by a learned potential and then loosely by DFT, which in a few left the potential's cell as it was.", "The energies of the metals with a U, and of O₂, F₂ and Cl₂, each have a shift that is fitted to measured formation enthalpies.", "The formation energy is relative to fcc Sr (ferromagnetic in r²SCAN, unlike the real metal; the moments lower that metal by about 8 meV per Sr atom), Co's fitted energy, Ti's fitted energy and O₂'s fitted energy.", "Our list of phases has no other structure of this formula, so none was compared.", "Its gap is called direct or indirect in the zone of the magnetic cell, which is twice as large as the crystal's primitive cell and folds its bands.", "In our tests on oxides, the gap in r²SCAN with a U missed measured ones by 0.5 eV on average, and was about as often too wide as too narrow.", "r²SCAN+U can choose the wrong magnetic order, or give one to a crystal that really has none."], "caution": "Some of these results are doubtful; see the notes after them.", "structure": {"cell": {"a": 7.657}, "sites": [["Sr", "8c", 0.25, 0.25, 0.25], ["Co", "4a", 0, 0, 0], ["Ti", "4b", 0.5, 0.5, 0.5], ["O", "24e", 0.2455, 0, 0]], "relaxed_in": "r²SCAN+U (U = 2.3 eV on Co and 1.4 eV on Ti)", "before_relaxation": {"source": "a calculated one from the Alexandria database", "space_group": "Fm-3m", "cell": {"a": 7.727}, "sites": [["Sr", "8c", 0.25, 0.25, 0.25], ["Co", "4a", 0, 0, 0], ["Ti", "4b", 0.5, 0.5, 0.5], ["O", "24e", 0.2457, 0, 0]]}}, "values": {"formation_energy_eV_per_atom": -2.663, "energy_above_hull_meV_per_atom": 39, "band_gap_eV": 0.95, "gap_is_direct": true, "least_direct_gap_eV": 0.95, "density_g_per_cm3": 5.59, "volume_Å3_per_atom": 11.22, "magnetic_order": "antiferromagnetic", "kind_of_order_is_decided_in_this_method": true, "net_moment_μB_per_formula_unit": 0.0, "dimensions_of_bonding": 3, "is_polar": false, "nearest_neighbours_Å": {"Co–O": 1.88, "Ti–O": 1.95, "Sr–O": 2.71}, "neighbours": {"Sr": "12 O at 2.71 Å [SrO₁₂ cuboctahedron]", "Co": "6 O at 1.88 Å [CoO₆ octahedron]", "Ti": "6 O at 1.95 Å [TiO₆ octahedron]", "O": "1 Co at 1.88 Å, 1 Ti at 1.95 Å (Co–O–Ti 180°) and 4 Sr at 2.71 Å"}, "shortest_distances_of_other_pairs_Å": {"Sr–Co": 3.32, "Sr–Ti": 3.32, "Sr–Sr": 3.83, "Co–Ti": 3.83}, "lowest_mixture_of_other_formulas": [{"formula": "SrTiO3", "space_group": "I4/mcm", "share_of_atoms": 0.5, "formation_energy_eV_per_atom": -3.459, "structure_is_from": "the Materials Project"}, {"formula": "Sr6Co5O15", "space_group": "R3", "share_of_atoms": 0.236, "formation_energy_eV_per_atom": -2.112, "structure_is_from": "the Materials Project"}, {"formula": "SrCo3O6", "space_group": "C2", "share_of_atoms": 0.182, "formation_energy_eV_per_atom": -1.619, "structure_is_by_analogy": true}, {"formula": "SrO2", "space_group": "C2/c", "share_of_atoms": 0.082, "formation_energy_eV_per_atom": -2.196, "structure_is_from": "OQMD"}], "energy_above_that_mixture_meV_per_atom": 39}, "notes_on_the_results": {"notes": ["Through its 12 O, Sr shares faces with 6 Sr, 4 Co and 4 Ti, and corners with 12 Sr. Through its 6 O, Co shares faces with 8 Sr, and corners with 6 Ti. Through its 6 O, Ti shares faces with 8 Sr, and corners with 6 Co.", "The SrO₂ in the mixture lies 9 meV per atom below a measured form, which is in space group I4/mmm (COD 1010114).", "Occupations of the d shells' natural orbitals, out of 1 for each spin, with U = 2.3 eV on Co and 1.4 eV on Ti: Co, majority 1.00, 0.99 × 2, 0.52 × 2 and minority 0.99 × 2, 0.40 × 2, 0.24; Ti, 0.27 × 2, 0.21 × 2, 0.20 in both spins.", "The electrons with a U may settle in several states, and this is the lowest that a search found in this cell. The orbitals with a U have less symmetry than the starting structure, and the atoms were free to follow."]}, "run_times": {"relaxation_and_ground_state": ["The learned potential PET-OMat, first guess at the structure, which DFT may not use (10 atoms): 11 s on 4 vCPUs (AMD EPYC).", "r²SCAN+U single point, 14 runs: from 8 s (10 atoms, 5×5×5 k-mesh, spin-polarised) to 56 s (10 atoms, 4×4×4 k-mesh, spin-polarised) on 4 vCPUs (AMD EPYC), summing to 4.6 min.", "r²SCAN+U single point, 4 runs (20 atoms, 108 k-points, spin-polarised, light settings): 14 to 35 s each on 16 vCPUs (AMD EPYC), summing to 93 s.", "r²SCAN+U search for the lowest filling of the orbitals, 3 runs (spin-polarised, light settings): from 21 s (20 atoms, 15 k-points) to 3.4 min (10 atoms, 3×3×3 k-mesh) on 4 vCPUs (AMD EPYC), summing to 5.2 min.", "r²SCAN+U relaxation (10 atoms, 6×6×6 k-mesh, spin-polarised, 5 steps): 21 s on 4 vCPUs (AMD EPYC).", "r²SCAN+U relaxation, 8 runs (spin-polarised): from 10 s (10 atoms, 7×7×7 k-mesh, 2 steps) to 90 s (20 atoms, 150 k-points, 12 steps) on 16 vCPUs (AMD EPYC), summing to 5.3 min.", "r²SCAN+U single point (10 atoms, 4×4×4 k-mesh, spin-polarised): 17 s on 4 vCPUs (AMD EPYC).", "r²SCAN+U single point with band energies, 2 runs (20 atoms, 256 k-points, spin-polarised): 22 s (bands at 5 k-points) and 38 s (bands at 161 k-points) on 16 vCPUs (AMD EPYC).", "Together these used 2.8 vCPU-hours."]}}